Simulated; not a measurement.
{"material": "amorphous AlN on monolayer MoS₂", "family": "amorphous insulators on monolayer channels", "design": {"channel": "MoS2", "host": "Al", "guest": null, "share": 0.3, "nitrogen": 1}, "what": "one periodic stack of partly crystallised AlN and monolayer MoS₂, with two interfaces", "formula": "Al79Mo12H8N81OS24", "method": "A stack is periodic, with one perfect trigonal prismatic sheet of 12 formula units between the two faces of a film of the insulator. The film was melted and quenched alone by the learned potential PET-MAD, with every mass set to 25 u, and four hydrogens on each face, which extra anions balance (two H₂O in an oxide). Restraints kept it within 21 Å, the anions apart, and each hydrogen on an anion near its face. That potential, with D3's dispersion, laid the sheet on the film and set the stack's height. Then r²SCAN+rVV10 relaxed its atoms for up to about eight steps at Γ, and r²SCAN at one other k-point lined up the sheet and the film's middle by the potentials at their atoms. The insulator's edges are medians over 6 cells of the glass alone, which PET-MAD quenched and r²SCAN relaxed. They are from PBE0 with 1/ε∞ of exact exchange, in one snapshot of PET-MAD's zero-point and 300 K vibrations. The sheet is cut from the 2H crystal, as r²SCAN+rVV10 relaxes that. Its edges are the free sheet's in HSE06, each moved as spin–orbit coupling moves r²SCAN's. The code is our DFT code, but for the crystal, the spin–orbit shifts and the glass's ε∞, which are VASP's.", "check_against_measurements": {"summary": "This method failed its check, against 20 barriers for holes by photoemission on MoS₂ and WS₂ of one or more layers. A change of insulator was 1.31 eV off (root mean square), where 0.5 was allowed and predicting no change gives 1.28. The values were 1.0 eV off, and the worst, one each of TiO₂ and ZnO, 2.5 eV. Three changes of channel on silica were 0.95 eV off, against 0.57. Six conduction edges by internal photoemission were from 0.4 eV too low to 1.4 eV too high. These figures are from before hydrogen was tethered to the anions in the melt. The channel's gap, which the barrier for electrons subtracts, is unchecked, as are the density, the permittivity and the bonds.", "properties": {}}, "caveats": ["The barriers rest on the dipoles of the film's faces, which the potential and the assumed amount of hydrogen set, and the standard errors leave that out. The potential feels no long-range field, and nothing keeps a film unpolarised. So a stack's barriers are for the film's middle, between faces whose own can differ by 2 eV. An insulator that is grown on a sheet may meet it quite differently, and its screening of the sheet's gap isn't included.", "A stack has a gap if r²SCAN gives it over 0.3 eV at its one k-point. The others are averaged in, and the mean is unsound if they are the majority.", "By our own rule, a cell is partly crystallised if its cations' strongest Bragg peak is over half a perfect crystal's. Glassy ones have 0.15 to 0.4 of it, and some lie between.", "The hybrid's gaps of these glasses can miss those of real films by about 2 eV either way. Silica's is 9.9 eV against a measured 8.9 (Afanas'ev and Stesmans, 2000).", "The quick quench leaves defects in some films, such as molecules of water, or silicon with under four anions."], "this_stack": {"electron_barrier_ev": 1.495, "hole_barrier_ev": 0.055, "r2scan_gap_at_one_k_point_ev": 0.811}, "mean_of_all_stacks": {"electron_barrier_ev": 1.31, "hole_barrier_ev": 0.24, "percent_with_a_gap": 68.75}, "partly_crystallised": true, "strongest_bragg_peak_of_the_cations": 0.541, "closest_pair_across_without_hydrogen": {"atoms": "S–N", "angstrom": 3.13}, "hydrogens_on_no_anion": 0, "quench_ps": 14.4, "structure_from_learned_potential": {"lattice_angstrom": [[11.0, 0.0, 0.0], [-5.5, 9.526, 0.0], [0.0, 0.0, 26.294]], "sites_fractional": [["Mo", 0.1853, 0.6463, 0.0581], ["S", 0.8517, 0.3135, 0.9986], ["S", 0.8512, 0.3137, 0.1171], ["Mo", 0.3529, 0.9796, 0.0564], ["S", 0.0191, 0.6453, 0.9986], ["S", 0.0181, 0.6483, 0.1165], ["Mo", 0.1849, 0.148, 0.0561], ["S", 0.8519, 0.8145, 0.9969], ["S", 0.8513, 0.8136, 0.1154], ["Mo", 0.3518, 0.4786, 0.0569], ["S", 0.0171, 0.1477, 0.9975], ["S", 0.0183, 0.1455, 0.1162], ["Mo", 0.5183, 0.8127, 0.0572], ["S", 0.1838, 0.4783, 0.9994], ["S", 0.1862, 0.4796, 0.1168], ["Mo", 0.5185, 0.3127, 0.0566], ["S", 0.1852, 0.9807, 0.9976], ["S", 0.1868, 0.9823, 0.1138], ["Mo", 0.6865, 0.6465, 0.0558], ["S", 0.3526, 0.3135, 0.9972], ["S", 0.352, 0.3124, 0.1159], ["Mo", 0.8515, 0.9801, 0.0567], ["S", 0.5176, 0.646, 0.9973], ["S", 0.5211, 0.6447, 0.1143], ["Mo", 0.6845, 0.1466, 0.0574], ["S", 0.3515, 0.8101, 0.9989], ["S", 0.3521, 0.8152, 0.1163], ["Mo", 0.8517, 0.4801, 0.0575], ["S", 0.5191, 0.1461, 0.9978], ["S", 0.5177, 0.1468, 0.1161], ["Mo", 0.0177, 0.8133, 0.0564], ["S", 0.6863, 0.4789, 0.9973], ["S", 0.6845, 0.4805, 0.1158], ["Mo", 0.0177, 0.3126, 0.0579], ["S", 0.6841, 0.9806, 0.9979], ["S", 0.6852, 0.98, 0.1163], ["Al", 0.6014, 0.469, 0.5097], ["Al", 0.1181, 0.338, 0.3036], ["N", 0.9999, 0.5834, 0.8071], ["N", 0.7574, 0.6569, 0.7944], ["Al", 0.1931, 0.94, 0.4778], ["N", 0.2542, 0.8139, 0.5004], ["N", 0.3722, 0.1188, 0.7771], ["N", 0.9082, 0.0776, 0.6397], ["Al", 0.2967, 0.3398, 0.7846], ["N", 0.6218, 0.337, 0.5619], ["Al", 0.2643, 0.0824, 0.5771], ["N", 0.3169, 0.113, 0.5088], ["Al", 0.9514, 0.1262, 0.8277], ["Al", 0.0582, 0.3329, 0.5153], ["N", 0.2761, 0.7897, 0.7873], ["Al", 0.8122, 0.3507, 0.6853], ["N", 0.6149, 0.3406, 0.4648], ["N", 0.402, 0.421, 0.5134], ["Al", 0.5285, 0.3236, 0.6207], ["Al", 0.5165, 0.2753, 0.7353], ["N", 0.4348, 0.8512, 0.4145], ["N", 0.4288, 0.4104, 0.8381], ["N", 0.8814, 0.6972, 0.3949], ["Al", 0.7447, 0.0987, 0.4879], ["Al", 0.5658, 0.1665, 0.2963], ["N", 0.3169, 0.4013, 0.302], ["Al", 0.8744, 0.7, 0.4661], ["N", 0.0946, 0.9117, 0.229], ["Al", 0.2533, 0.8063, 0.4044], ["N", 0.1131, 0.182, 0.7859], ["Al", 0.8349, 0.7983, 0.7408], ["N", 0.8154, 0.3892, 0.3941], ["N", 0.7649, 0.6973, 0.565], ["N", 0.776, 0.237, 0.2992], ["N", 0.3337, 0.2499, 0.6127], ["N", 0.4856, 0.7275, 0.5198], ["Al", 0.4864, 0.0188, 0.8718], ["N", 0.0854, 0.9374, 0.5997], ["N", 0.5834, 0.4686, 0.3656], ["N", 0.9198, 0.3858, 0.6245], ["Al", 0.1914, 0.643, 0.313], ["N", 0.0545, 0.3182, 0.3767], ["N", 0.4711, 0.5426, 0.6219], ["Al", 0.1789, 0.738, 0.855], ["Al", 0.8154, 0.5188, 0.7784], ["Al", 0.0589, 0.0282, 0.2758], ["Al", 0.6804, 0.7648, 0.5171], ["N", 0.8523, 0.5204, 0.7103], ["Al", 0.0468, 0.4526, 0.8308], ["N", 0.1511, 0.0511, 0.6928], ["Al", 0.643, 0.4917, 0.2937], ["N", 0.005, 0.8669, 0.4971], ["N", 0.4043, 0.366, 0.7239], ["N", 0.6823, 0.6401, 0.4691], ["Al", 0.6604, 0.8894, 0.8088], ["Al", 0.4414, 0.8575, 0.4874], ["N", 0.3843, 0.7065, 0.3145], ["Al", 0.1702, 0.4923, 0.4111], ["N", 0.6138, 0.6302, 0.2729], ["Al", 0.091, 0.1921, 0.4109], ["N", 0.1694, 0.5081, 0.483], ["Al", 0.8266, 0.0721, 0.703], ["Al", 0.3373, 0.5339, 0.8531], ["N", 0.3452, 0.9855, 0.6107], ["Al", 0.8062, 0.3867, 0.4681], ["Al", 0.3688, 0.5571, 0.4827], ["Al", 0.2498, 0.8114, 0.5753], ["Al", 0.8257, 0.1089, 0.2733], ["N", 0.8545, 0.7718, 0.6707], ["N", 0.0791, 0.4755, 0.2825], ["Al", 0.3707, 0.5001, 0.6852], ["Al", 0.9626, 0.7799, 0.5621], ["Al", 0.9472, 0.6627, 0.6689], ["N", 0.2913, 0.6897, 0.6112], ["Al", 0.3914, 0.4183, 0.3725], ["Al", 0.8565, 0.259, 0.3704], ["Al", 0.9597, 0.0081, 0.4862], ["Al", 0.909, 0.8157, 0.8329], ["N", 0.1402, 0.3812, 0.5802], ["Al", 0.772, 0.2889, 0.5762], ["N", 0.0103, 0.1638, 0.2739], ["N", 0.3983, 0.6688, 0.7092], ["Al", 0.9855, 0.9655, 0.649], ["N", 0.859, 0.2832, 0.5111], ["Al", 0.9822, 0.7532, 0.272], ["N", 0.8367, 0.9386, 0.8385], ["N", 0.2426, 0.0903, 0.3046], ["N", 0.1932, 0.5661, 0.8785], ["N", 0.4704, 0.9391, 0.6989], ["N", 0.1382, 0.7613, 0.6886], ["Al", 0.9987, 0.8783, 0.3766], ["N", 0.4448, 0.9943, 0.267], ["Al", 0.9492, 0.576, 0.3997], ["N", 0.6581, 0.781, 0.3726], ["N", 0.2853, 0.2428, 0.4058], ["N", 0.7463, 0.0962, 0.4103], ["Al", 0.3249, 0.3975, 0.5802], ["N", 0.5906, 0.2545, 0.6734], ["N", 0.6553, 0.3414, 0.7882], ["Al", 0.4967, 0.8617, 0.2688], ["Al", 0.364, 0.269, 0.2806], ["N", 0.43, 0.7056, 0.2193], ["N", 0.0548, 0.6687, 0.5742], ["N", 0.3155, 0.8871, 0.891], ["N", 0.5071, 0.1515, 0.3705], ["Al", 0.5003, 0.2717, 0.835], ["Al", 0.4269, 0.9725, 0.768], ["N", 0.9355, 0.5737, 0.473], ["N", 0.789, 0.9689, 0.5192], ["N", 0.5813, 0.2051, 0.8786], ["Al", 0.0997, 0.627, 0.504], ["N", 0.2155, 0.4672, 0.7899], ["Al", 0.3133, 0.1056, 0.3725], ["N", 0.8433, 0.556, 0.2678], ["Al", 0.1653, 0.0459, 0.7632], ["Al", 0.5552, 0.0454, 0.4123], ["N", 0.6879, 0.9337, 0.2789], ["N", 0.012, 0.7712, 0.8819], ["Al", 0.0994, 0.5308, 0.6011], ["N", 0.9054, 0.2657, 0.8326], ["Al", 0.1978, 0.9349, 0.6577], ["Al", 0.6197, 0.3371, 0.3945], ["N", 0.5567, 0.0519, 0.4869], ["N", 0.0942, 0.2, 0.4844], ["N", 0.6718, 0.1076, 0.6002], ["N", 0.9549, 0.0016, 0.4105], ["Al", 0.687, 0.6399, 0.3978], ["Al", 0.7499, 0.9979, 0.5939], ["Al", 0.7799, 0.9582, 0.3908], ["N", 0.175, 0.3516, 0.683], ["N", 0.8937, 0.2528, 0.7179], ["N", 0.7265, 0.8995, 0.7367], ["Al", 0.2564, 0.2369, 0.6774], ["N", 0.1338, 0.628, 0.3834], ["N", 0.6239, 0.8271, 0.6266], ["Al", 0.0733, 0.3175, 0.7444], ["Al", 0.6888, 0.6968, 0.6259], ["N", 0.1906, 0.9326, 0.4047], ["O", 0.1486, 0.7748, 0.295], ["Al", 0.2882, 0.2515, 0.4789], ["N", 0.4956, 0.6917, 0.8189], ["Al", 0.3423, 0.6649, 0.7745], ["N", 0.366, 0.5491, 0.4099], ["Al", 0.4665, 0.7257, 0.3772], ["N", 0.5837, 0.0098, 0.8134], ["Al", 0.5673, 0.8351, 0.6941], ["Al", 0.2632, 0.9509, 0.2673], ["N", 0.541, 0.3102, 0.2719], ["Al", 0.0185, 0.2827, 0.6375], ["Al", 0.4317, 0.5897, 0.2744], ["Al", 0.5267, 0.0684, 0.6439], ["Al", 0.7281, 0.7997, 0.3008], ["Al", 0.0955, 0.735, 0.7606], ["Al", 0.5753, 0.5793, 0.8121], ["N", 0.0214, 0.8608, 0.7741], ["Al", 0.8979, 0.4208, 0.2789], ["Al", 0.4578, 0.6988, 0.5923], ["Al", 0.5189, 0.1897, 0.5092], ["Al", 0.308, 0.7594, 0.6777], ["Al", 0.7114, 0.2179, 0.8271], ["N", 0.9277, 0.863, 0.3094], ["H", 0.8078, 0.54, 0.2307], ["H", 0.0871, 0.9129, 0.1906], ["H", 0.4947, 0.7179, 0.1899], ["H", 0.3352, 0.6792, 0.2039], ["H", 0.1794, 0.5655, 0.9169], ["H", 0.9446, 0.6787, 0.8994], ["H", 0.0495, 0.842, 0.9109], ["H", 0.2829, 0.918, 0.9218]]}, "structure_after_r2scan": {"lattice_angstrom": [[11.0, 0.0, 0.0], [-5.5, 9.526, 0.0], [0.0, 0.0, 26.294]], "sites_fractional": [["Mo", 0.1617, 0.5794, 0.0536], ["S", 0.8285, 0.2462, 0.9942], ["S", 0.828, 0.2467, 0.1136], ["Mo", 0.3306, 0.914, 0.0534], ["S", 0.9945, 0.5792, 0.9941], ["S", 0.995, 0.5797, 0.1131], ["Mo", 0.1621, 0.0816, 0.0541], ["S", 0.8278, 0.7466, 0.9943], ["S", 0.8287, 0.7461, 0.1134], ["Mo", 0.329, 0.413, 0.0539], ["S", 0.9952, 0.0804, 0.9944], ["S", 0.995, 0.0798, 0.1138], ["Mo", 0.4954, 0.7462, 0.0539], ["S", 0.1615, 0.4113, 0.9948], ["S", 0.1623, 0.4135, 0.1135], ["Mo", 0.4957, 0.2463, 0.0537], ["S", 0.1616, 0.915, 0.9956], ["S", 0.1631, 0.9129, 0.1116], ["Mo", 0.6622, 0.5794, 0.0537], ["S", 0.329, 0.2468, 0.9943], ["S", 0.3293, 0.2469, 0.1136], ["Mo", 0.829, 0.9134, 0.0539], ["S", 0.495, 0.5795, 0.9941], ["S", 0.4961, 0.5791, 0.113], ["Mo", 0.6619, 0.0801, 0.0539], ["S", 0.3297, 0.7464, 0.9944], ["S", 0.3276, 0.7469, 0.1123], ["Mo", 0.828, 0.4126, 0.0536], ["S", 0.4967, 0.0805, 0.9943], ["S", 0.4956, 0.0801, 0.1135], ["Mo", 0.9941, 0.7456, 0.0536], ["S", 0.6616, 0.4125, 0.9939], ["S", 0.662, 0.413, 0.1133], ["Mo", 0.9946, 0.246, 0.0543], ["S", 0.6622, 0.9133, 0.9944], ["S", 0.6623, 0.9134, 0.1133], ["Al", 0.608, 0.4852, 0.5104], ["Al", 0.1253, 0.354, 0.3037], ["N", 0.0035, 0.5957, 0.8081], ["N", 0.7593, 0.6694, 0.7951], ["Al", 0.199, 0.9548, 0.4785], ["N", 0.2606, 0.8299, 0.5018], ["N", 0.3754, 0.1319, 0.7791], ["N", 0.9144, 0.0926, 0.64], ["Al", 0.2992, 0.3516, 0.7857], ["N", 0.6273, 0.3512, 0.563], ["Al", 0.2691, 0.0963, 0.5778], ["N", 0.3226, 0.1282, 0.5093], ["Al", 0.9525, 0.1389, 0.8285], ["Al", 0.0643, 0.3488, 0.5156], ["N", 0.2786, 0.8018, 0.7885], ["Al", 0.8177, 0.3635, 0.6864], ["N", 0.6219, 0.3569, 0.4655], ["N", 0.4081, 0.4369, 0.514], ["Al", 0.532, 0.3358, 0.6215], ["Al", 0.5203, 0.2896, 0.7368], ["N", 0.4404, 0.8665, 0.4149], ["N", 0.4302, 0.4234, 0.8395], ["N", 0.8859, 0.7114, 0.3947], ["Al", 0.7508, 0.1142, 0.4881], ["Al", 0.5731, 0.1818, 0.2965], ["N", 0.3247, 0.4179, 0.3025], ["Al", 0.8808, 0.7158, 0.4659], ["N", 0.1038, 0.9301, 0.2291], ["Al", 0.2596, 0.822, 0.4033], ["N", 0.1151, 0.1949, 0.7869], ["Al", 0.8369, 0.8119, 0.7413], ["N", 0.821, 0.4044, 0.3942], ["N", 0.7691, 0.711, 0.5658], ["N", 0.7836, 0.2525, 0.2997], ["N", 0.3378, 0.2638, 0.6133], ["N", 0.4909, 0.7429, 0.5206], ["Al", 0.4873, 0.0295, 0.8732], ["N", 0.0901, 0.9507, 0.6005], ["N", 0.589, 0.4837, 0.366], ["N", 0.9267, 0.4, 0.6256], ["Al", 0.1984, 0.6588, 0.3126], ["N", 0.061, 0.3337, 0.3768], ["N", 0.4767, 0.5571, 0.6228], ["Al", 0.1798, 0.7464, 0.8553], ["Al", 0.8177, 0.5304, 0.7795], ["Al", 0.0663, 0.0451, 0.2762], ["Al", 0.6855, 0.7797, 0.5178], ["N", 0.8537, 0.5326, 0.7113], ["Al", 0.0476, 0.4628, 0.8317], ["N", 0.1554, 0.0642, 0.6939], ["Al", 0.6508, 0.5078, 0.2945], ["N", 0.0105, 0.8816, 0.4977], ["N", 0.4075, 0.3791, 0.7252], ["N", 0.6889, 0.6565, 0.4695], ["Al", 0.6629, 0.9029, 0.8098], ["Al", 0.4463, 0.8727, 0.4881], ["N", 0.3918, 0.7231, 0.3139], ["Al", 0.1762, 0.5082, 0.4111], ["N", 0.6224, 0.6462, 0.2728], ["Al", 0.0971, 0.2077, 0.4115], ["N", 0.1755, 0.524, 0.483], ["Al", 0.827, 0.0859, 0.7023], ["Al", 0.3381, 0.5449, 0.8532], ["N", 0.3496, 0.999, 0.6116], ["Al", 0.8126, 0.4024, 0.4688], ["Al", 0.3743, 0.5726, 0.4832], ["Al", 0.2545, 0.8254, 0.576], ["Al", 0.8332, 0.1247, 0.2739], ["N", 0.858, 0.7857, 0.6716], ["N", 0.0866, 0.4916, 0.2818], ["Al", 0.3749, 0.513, 0.6859], ["Al", 0.9671, 0.7931, 0.5627], ["Al", 0.9498, 0.6767, 0.6707], ["N", 0.2955, 0.7035, 0.6123], ["Al", 0.3971, 0.434, 0.3731], ["Al", 0.8624, 0.2738, 0.3709], ["Al", 0.9655, 0.0231, 0.4869], ["Al", 0.9104, 0.828, 0.8336], ["N", 0.1466, 0.3973, 0.5804], ["Al", 0.7779, 0.3036, 0.5775], ["N", 0.0177, 0.1804, 0.2734], ["N", 0.4021, 0.6816, 0.7102], ["Al", 0.9898, 0.9789, 0.6498], ["N", 0.8647, 0.2985, 0.5121], ["Al", 0.9901, 0.7705, 0.2722], ["N", 0.8389, 0.9512, 0.8397], ["N", 0.2506, 0.1072, 0.3052], ["N", 0.1951, 0.5755, 0.88], ["N", 0.4734, 0.9518, 0.7002], ["N", 0.1411, 0.7744, 0.6898], ["Al", 0.0042, 0.8932, 0.377], ["N", 0.4528, 0.0105, 0.2658], ["Al", 0.9548, 0.5911, 0.3999], ["N", 0.6644, 0.7968, 0.3724], ["N", 0.2916, 0.2585, 0.4065], ["N", 0.7524, 0.111, 0.4112], ["Al", 0.3308, 0.4122, 0.5807], ["N", 0.5931, 0.2681, 0.6749], ["N", 0.6578, 0.3529, 0.7905], ["Al", 0.5048, 0.8777, 0.2683], ["Al", 0.3727, 0.2857, 0.2819], ["N", 0.4395, 0.7183, 0.2185], ["N", 0.0596, 0.6818, 0.5739], ["N", 0.3178, 0.8945, 0.8922], ["N", 0.5131, 0.1669, 0.3708], ["Al", 0.5014, 0.2831, 0.8367], ["Al", 0.4301, 0.9853, 0.7691], ["N", 0.9424, 0.5897, 0.4727], ["N", 0.7939, 0.984, 0.5198], ["N", 0.5803, 0.2158, 0.8815], ["Al", 0.1058, 0.6427, 0.5041], ["N", 0.2176, 0.4793, 0.7909], ["Al", 0.3197, 0.1213, 0.3732], ["N", 0.8518, 0.5729, 0.269], ["Al", 0.1674, 0.0583, 0.7644], ["Al", 0.5612, 0.061, 0.4129], ["N", 0.6958, 0.9496, 0.278], ["N", 0.0139, 0.7807, 0.8821], ["Al", 0.1041, 0.5458, 0.6016], ["N", 0.906, 0.2772, 0.836], ["Al", 0.2014, 0.948, 0.6584], ["Al", 0.6255, 0.3525, 0.3952], ["N", 0.5625, 0.0675, 0.4874], ["N", 0.1002, 0.2154, 0.485], ["N", 0.6791, 0.1234, 0.6036], ["N", 0.9613, 0.0169, 0.4112], ["Al", 0.6921, 0.6553, 0.3982], ["Al", 0.7546, 0.012, 0.5945], ["Al", 0.786, 0.9731, 0.3918], ["N", 0.1787, 0.3639, 0.6835], ["N", 0.8959, 0.2644, 0.7203], ["N", 0.7298, 0.9141, 0.7376], ["Al", 0.2604, 0.2496, 0.6782], ["N", 0.1397, 0.6433, 0.3828], ["N", 0.6281, 0.8418, 0.6275], ["Al", 0.0773, 0.3293, 0.7445], ["Al", 0.6929, 0.7112, 0.6267], ["N", 0.1965, 0.9475, 0.405], ["O", 0.1573, 0.792, 0.2948], ["Al", 0.2943, 0.2672, 0.4797], ["N", 0.4975, 0.7043, 0.8201], ["Al", 0.3451, 0.6776, 0.7754], ["N", 0.3725, 0.5656, 0.4102], ["Al", 0.4727, 0.7418, 0.3771], ["N", 0.5859, 0.0238, 0.815], ["Al", 0.5704, 0.8482, 0.695], ["Al", 0.2716, 0.9684, 0.2676], ["N", 0.549, 0.3265, 0.272], ["Al", 0.0256, 0.2971, 0.6371], ["Al", 0.4401, 0.605, 0.2749], ["Al", 0.5302, 0.0825, 0.6456], ["Al", 0.7358, 0.816, 0.3009], ["Al", 0.0985, 0.7486, 0.7616], ["Al", 0.5776, 0.5923, 0.8134], ["N", 0.0232, 0.8732, 0.775], ["Al", 0.9052, 0.4369, 0.2801], ["Al", 0.4621, 0.713, 0.5931], ["Al", 0.5249, 0.2057, 0.5098], ["Al", 0.3111, 0.7728, 0.6787], ["Al", 0.7132, 0.2305, 0.8293], ["N", 0.9352, 0.8799, 0.3097], ["H", 0.8139, 0.5562, 0.2324], ["H", 0.0991, 0.935, 0.1909], ["H", 0.503, 0.7284, 0.1889], ["H", 0.3446, 0.6939, 0.2036], ["H", 0.1824, 0.5761, 0.9182], ["H", 0.9451, 0.6855, 0.8977], ["H", 0.0485, 0.8479, 0.9123], ["H", 0.2836, 0.9241, 0.923]]}, "definitions": "The barrier for holes is the channel's valence edge less the insulator's, and that for electrons is the insulator's conduction edge less the channel's. By our own rule, the glass's valence edge passes over one filled level for every 20 anions, which in oxides usually puts it 0.2 to 0.7 eV under the highest, and with nitrogen can put it further. Its conduction edge passes over up to as many empty levels that are spread over fewer than ten atoms.", "run_times": ["r²SCAN and HSE06 on the channel in our DFT code, 2 runs (3 to 12 atoms): 8 to 30 s each on 16 vCPUs (AMD EPYC, Intel Xeon).", "melt, quench and vibrations of the glass with PET-MAD, 6 runs (142 atoms): 3,089 to 3,964 s each on 4 vCPUs (AMD EPYC).", "r²SCAN relaxation of the glass in our DFT code, 6 runs (142 atoms): 77 to 174 s each on 16 vCPUs (AMD EPYC, Intel Xeon).", "levels of the glass in our DFT code, once with HSE06 and twice with dielectric-dependent PBE0, 6 runs (142 atoms): 147 to 551 s each on 16 vCPUs (AMD EPYC, Intel Xeon).", "melt and quench of the film with PET-MAD, 16 runs (169 atoms): 2,270 to 3,282 s each on 4 vCPUs (AMD EPYC).", "relaxation of the sheet on the film with PET-MAD and D3, 16 runs (205 atoms): 475 to 1,348 s each on 4 vCPUs (AMD EPYC).", "r²SCAN+rVV10 relaxation of the stack in our DFT code, 16 runs (205 atoms): 54 to 188 s each on 16 vCPUs (AMD EPYC, Intel Xeon)."]}